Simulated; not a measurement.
{"step": "Mo((CH3)3CN)* → Mo* + (CH3)3CN*", "face": "Mo(110)", "about": "Part of a network of reactions for the thermal atomic layer deposition of Mo on itself. The slab was cut from the crystal at rev-vdW-DF2's lattice (a = 3.149 Å), and is 6.7 Å thick, with its lowest 50% of atoms held. In rev-vdW-DF2's tests of this slab with Cl, CO and an adatom, a finer k-mesh than the energies' moved an energy of adsorption by up to 0.03 eV (1.5%), a wider cell (where the site was the same) by 0.02 eV (0.8%), and more held layers by 0.02 eV (0.9%), where the percentages are of those energies' mean size. ", "method": "Plane-wave PAW DFT in our DFT code. rev-vdW-DF2 made the structures and vibrations, from starts that learned potentials proposed, and r²SCAN+rVV10, optB88-vdW and RPBE are single points on those structures. optB88-vdW is close kin to rev-vdW-DF2, so their agreement shows little, and RPBE has no dispersion, so it binds large fragments too weakly. A star marks what is adsorbed. Each fragment is alone in its cell on a clean face, where a film that grows is crowded and rough. Energies are electronic, with no zero-point energy unless they say so. The slab is Mo64, with its lowest 32 atoms held, in a cell of 1.12 nm² by 25 Å, with a dipole correction. Its k-mesh is 2×2 shifted for structures and 3×3 for energies, which are extrapolated from a Gaussian smearing of 0.2 eV. Each energy had a search for lower electronic states. rev-vdW-DF2's also tested for a magnet, and the other methods have spin only where it found one. Wavenumbers are with the slab held still, so by the reduced mass the stretch of a bond to one of its atoms is too low, by up to about half where that atom is much the lighter. Reactants and products are each at their lowest found, and apart, from runs that aren't among those timed here. Atoms count as bonded within 1.22 times the sum of their covalent radii plus 0.1 Å, and hollows of different stacking aren't told apart.", "search": "The learned potential PET-MAD began 18 scans and 40 guesses with the bonds half made, and refined the lowest, which it also tried at 24 other places. Another learned potential climbed from 32 copies of the lowest tops. A second search began from a low pose of Mo((CH3)3CN)* that DFT had relaxed. DFT tried 2 of the lowest paths, and a lower one may exist. Moves between sites and conformers are taken to be faster than the step. One calculator jumped between all these structures, which is the likely cause of any warning on its trajectory's energy.", "known_errors": ["Against 15 barriers of small molecules on Ru, Rh, Ir and NiAl, derived from measurements (three are those of functionals that match molecular beams, one of them RPBE), the mean absolute error was 0.41 eV (46% of the mean size) in rev-vdW-DF2, 0.50 (55%) in r²SCAN+rVV10, 0.35 (39%) in optB88-vdW and 0.16 (18%) in RPBE. On average rev-vdW-DF2 put the 7 from the gas 0.56 eV (77%) too low, the 5 splittings on the surface 0.29 eV (31%) too low and the 3 recombinations 0.28 eV (22%) too high. In rev-vdW-DF2, 29 differences between them of over 0.2 eV (0.87 on average) were 58% off, and 86% had the right sign. So rev-vdW-DF2 missed our pass mark (0.2 eV and 25%, with differences under 50% off and 85% right in sign). RPBE met it. Trends between faces are barely tested. No measured case had a halogen, a precursor or a large ligand, or was on Mo or a silicide.", "In all 26 whole reactions that were checked against tabulated enthalpies (of metal halides, carbonyls and RuO₄), all four methods put the way from the gaseous precursor to the film too far uphill, by a mean 1.6 to 1.9 eV a molecule (47% to 57% of the mean size). Their spread doesn't show this error, and how it's shared among the steps is unknown.", "A random 162 steps were searched again on PET-MAD alone, about three times as hard and from another seed. In rev-vdW-DF2 its top was over 0.1 eV lower (about 14% of a typical barrier) in 24, and that much higher in 11. Only 10 of the lower ones were converged saddles that lead to the products, and those were at most 0.5 eV lower.", "As a test of the program alone, VASP made r²SCAN+rVV10 single points on the same structures for 1099 steps of smaller fragments without spin. Its barriers differed from our DFT code's by a mean 0.004 eV (0.6% of their mean size), and by at most 0.03."], "outcome": "The top is a saddle that was converged on DFT's forces, with a negative curvature along its mode. DFT relaxations from its two sides gave the structures before and after it. Those could stop at 0.05 eV/Å, so either may be a shelf and no true minimum.", "reaction_energy_eV": {"rev-vdW-DF2": -0.11, "r²SCAN+rVV10": -0.09, "optB88-vdW": -0.13, "RPBE": -0.23, "range": "0.14 eV, 100% of their mean size (0.04 eV without RPBE)", "signs": "agree"}, "in_rev-vdW-DF2": {"apart": {"Mo((CH3)3CN)*": "Mo to 4 Mo; N to 3 Mo", "Mo*": "Mo to 4 Mo", "(CH3)3CN*": "N to 3 Mo"}, "along_the_path": {"before": {"eV_against_the_top_on_the_structures_mesh": -0.14, "parting_Mo1–N15_Å": 2.23, "bonded": "Mo to 4 Mo; N to 3 Mo"}, "top": {"eV_against_the_top_on_the_structures_mesh": 0.0, "parting_Mo1–N15_Å": 2.94, "bonded": "Mo to 4 Mo; N to 3 Mo"}, "after": {"eV_against_the_top_on_the_structures_mesh": -0.72, "parting_Mo1–N15_Å": 5.05, "bonded": "Mo to 4 Mo; N to 3 Mo"}}, "at_the_top": {"bonds_to_the_slab_Å": {"Mo1–Mo(s)": [2.39, 2.45, 2.52, 3.2], "N15–Mo(s)": [2.09, 2.13, 2.24]}, "own_bonds_Å": {"C2–C6": 1.53, "C6–C7": 1.53, "C6–C11": 1.53, "C6–N15": 1.5}, "bader_charge_e": -0.9, "bader_charges_e": {"Mo1": 0.06, "C2": -0.03, "C6": 0.33, "C7": 0.0, "C11": -0.01, "N15": -1.21}, "work_function_eV": {"clean": 4.84, "with_it": 3.83}, "d_band_centre_of_the_bonded_atoms_when_clean_eV": -0.21, "largest_move_of_a_slab_atom_Å": 0.15, "wavenumbers_cm-1": "32 58 67 101 119 156 213 227 235 262 299 345 362 391 476 486 516 753 867 886 897 927 991 1001 1132 1192 1202 1309 1329 1357 1405 1413 1428 1434 1438 1459 2792 2822 2910 2911 2955 2978 2987 2996 3001", "structure_Å": "Mo1 0.00 0.00 1.81; C2 0.89 -1.82 3.75; H3 1.65 -1.08 3.45; H4 1.05 -2.04 4.82; H5 -0.14 -1.39 3.69; C6 0.98 -3.10 2.90; C7 -0.14 -4.05 3.34; H8 -0.07 -5.01 2.80; H9 -0.06 -4.26 4.42; H10 -1.13 -3.62 3.13; C11 2.35 -3.74 3.14; H12 2.45 -4.65 2.52; H13 2.46 -4.06 4.19; H14 3.16 -3.04 2.90; N15 0.84 -2.79 1.43; Mo(s) 2.13 -1.70 0.13; Mo(s) 1.25 0.89 -0.02; Mo(s) -0.63 -1.69 0.15; Mo(s) -1.58 0.89 0.07; Mo(s) 0.32 -4.28 0.06"}}, "doubts": ["Some of these results are doubtful; see the notes after them."], "notes_on_the_results": {"doubts": ["Mo((CH3)3CN)* has a ligand that touches its Mo only by another atom than the usual N, which is 3.47 Å away.", "Mo((CH3)3CN)* is 0.47 eV higher in rev-vdW-DF2 in the lowest pose found with no bond past the usual limit.", "On a rigid slab the saddle has no imaginary mode, so its lowest one is left out of the rates."]}, "run_times": ["a search for a fragment's poses with the learned potential PET-MAD (79 atoms): 205 s on 16 vCPUs (AMD EPYC).", "a search for a step's saddles with the learned potential PET-MAD, 3 runs (79 atoms): 532 to 976 s each on 16 vCPUs (AMD EPYC).", "rev-vdW-DF2 search for a saddle and its ends in our DFT code, with the learned potential PET-MAD choosing the steps, 4 runs (79 atoms): 441 to 1,520 s each on 16 vCPUs (AMD EPYC, Intel Xeon).", "rev-vdW-DF2 relaxation of a slab in our DFT code (64 atoms): 29 s on 16 vCPUs (AMD EPYC).", "rev-vdW-DF2 single point on a slab in our DFT code, with a search for lower electronic states, 3 runs (64 to 79 atoms): 20 to 281 s each on 16 vCPUs (AMD EPYC).", "r²SCAN+rVV10 single point on a slab in our DFT code, with a search for lower electronic states, 2 runs (64 to 79 atoms): 146 to 166 s each on 16 vCPUs (AMD EPYC).", "optB88-vdW single point on a slab in our DFT code, with a search for lower electronic states, 2 runs (64 to 79 atoms): 41 to 62 s each on 16 vCPUs (AMD EPYC).", "RPBE single point on a slab in our DFT code, with a search for lower electronic states, 2 runs (64 to 79 atoms): 38 to 45 s each on 16 vCPUs (AMD EPYC).", "searches for saddles and their ends with a learned potential, and not DFT (79 atoms): 29 s on one shared H100.", "rev-vdW-DF2 force constants of an adsorbate by finite differences in our DFT code, 3 runs (79 atoms): 378 to 408 s each on 16 vCPUs (AMD EPYC)."]}